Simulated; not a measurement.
{"series": "insertion in a surface bond, as the reaction changes (crystal: Si; face: (001)-2×1; cover of the other sites: Cl; at a surface Si atom)", "what_changes": "the reaction", "about": "These values are gathered from the members' own records, and the series may have further members that aren't given here. A pair of members is compared in the methods that have both. The methods disagree on it if two put it in opposite orders, each by more than any stated margin, and it's otherwise too close to tell if one is within that margin. Signs are counted likewise. A percentage is null where the mean size is within the margin. Agreement between methods doesn't show that they're right.", "quantities": [{"quantity": "the barrier from the lowest earlier minimum on the surface to the saddle, in eV", "methods_and_checks": ["Plane-wave PAW DFT on slabs in the DFT code, with no zero-point terms. A learned potential proposed the structures, r²SCAN+rVV10 converged them, and any other method is a single point on those. This sort of step hasn't been checked against measurements. Where 17 of our saddles' energies from the gas were set against experiments, mostly for small molecules on silicon and metals, r²SCAN+rVV10 was off by 0.38 eV on average (70% of their mean size), and too low in 16. On the same structures the error was 0.30 eV (55%) in rev-vdW-DF2, 0.28 eV (51%) in RPBE. RPBE has no dispersion term, so can put a state that dispersion binds, as it does a large adsorbed molecule, far too high. The methods' agreement is therefore also counted without it. A value “on a cluster” is a hybrid's on the slab, corrected to the named method on a cluster that is cut from it, and so isn't independent of that hybrid's."], "members": [{"member": "GeH₂(g) + Cl* → GeH₂Cl*", "r²SCAN+rVV10": 0.03, "CCSD(T) on a cluster": 0.12, "HSE06-D3(BJ)": 0.09, "rev-vdW-DF2": 0.05, "RPBE": 0.02, "ωB97M-V": 0.13}, {"member": "SiCl₂(g) + Cl* → SiCl₃*", "r²SCAN+rVV10": 0.31, "CCSD(T) on a cluster": 0.54, "HSE06-D3(BJ)": 0.33, "rev-vdW-DF2": 0.37, "RPBE": 0.85, "ωB97M-V": 0.53}, {"member": "SiH₂(g) + Cl* → SiH₂Cl*", "note": "A path with no barrier was found."}], "agreement": {"margin": 0.03, "all methods but CCSD(T) on a cluster and RPBE": {"on_each_member's_sign": {"agree": 1, "disagree": 0, "too_close_to_tell": 1}, "on_each_pair's_order": {"agree": 1, "disagree": 0}}, "all methods": {"on_each_member's_sign": {"agree": 1, "disagree": 0, "too_close_to_tell": 1}, "on_each_pair's_order": {"agree": 1, "disagree": 0}}, "HSE06-D3(BJ) against r²SCAN+rVV10": {"on_each_member's_sign": {"agree": 1, "disagree": 0, "too_close_to_tell": 1}, "on_each_pair's_order": {"agree": 1, "disagree": 0}, "mean_difference": 0.04, "mean_absolute_difference_as_percent_of_the_mean_size": 23.5, "mean_absolute_difference_in_changes_between_members_as_percent_of_their_mean_size": 14.3}, "rev-vdW-DF2 against r²SCAN+rVV10": {"on_each_member's_sign": {"agree": 1, "disagree": 0, "too_close_to_tell": 1}, "on_each_pair's_order": {"agree": 1, "disagree": 0}, "mean_difference": 0.04, "mean_absolute_difference_as_percent_of_the_mean_size": 23.5, "mean_absolute_difference_in_changes_between_members_as_percent_of_their_mean_size": 14.3}, "ωB97M-V against r²SCAN+rVV10": {"on_each_member's_sign": {"agree": 1, "disagree": 0, "too_close_to_tell": 1}, "on_each_pair's_order": {"agree": 1, "disagree": 0}, "mean_difference": 0.16, "mean_absolute_difference_as_percent_of_the_mean_size": 94.1, "mean_absolute_difference_in_changes_between_members_as_percent_of_their_mean_size": 42.9}, "CCSD(T) on a cluster against r²SCAN+rVV10": {"on_each_member's_sign": {"agree": 1, "disagree": 0, "too_close_to_tell": 1}, "on_each_pair's_order": {"agree": 1, "disagree": 0}, "mean_difference": 0.16, "mean_absolute_difference_as_percent_of_the_mean_size": 94.1, "mean_absolute_difference_in_changes_between_members_as_percent_of_their_mean_size": 50.0}, "RPBE against r²SCAN+rVV10": {"on_each_member's_sign": {"agree": 1, "disagree": 0, "too_close_to_tell": 1}, "on_each_pair's_order": {"agree": 1, "disagree": 0}, "mean_difference": 0.265, "mean_absolute_difference_as_percent_of_the_mean_size": 161.8, "mean_absolute_difference_in_changes_between_members_as_percent_of_their_mean_size": 196.4}}}, {"quantity": "the largest rise on the whole way from the reactants to the products, any desorption included, in eV", "methods_and_checks": ["Plane-wave PAW DFT on slabs in the DFT code, with no zero-point terms. A learned potential proposed the structures, r²SCAN+rVV10 converged them, and any other method is a single point on those. This sort of step hasn't been checked against measurements. Where 17 of our saddles' energies from the gas were set against experiments, mostly for small molecules on silicon and metals, r²SCAN+rVV10 was off by 0.38 eV on average (70% of their mean size), and too low in 16. On the same structures the error was 0.30 eV (55%) in rev-vdW-DF2, 0.28 eV (51%) in RPBE. RPBE has no dispersion term, so can put a state that dispersion binds, as it does a large adsorbed molecule, far too high. The methods' agreement is therefore also counted without it. A value “on a cluster” is a hybrid's on the slab, corrected to the named method on a cluster that is cut from it, and so isn't independent of that hybrid's."], "members": [{"member": "GeH₂(g) + Cl* → GeH₂Cl*", "r²SCAN+rVV10": 0.03, "CCSD(T) on a cluster": 0.12, "HSE06-D3(BJ)": 0.09, "rev-vdW-DF2": 0.05, "RPBE": 0.32, "ωB97M-V": 0.13}, {"member": "SiCl₂(g) + Cl* → SiCl₃*", "r²SCAN+rVV10": 0.31, "CCSD(T) on a cluster": 0.54, "HSE06-D3(BJ)": 0.33, "rev-vdW-DF2": 0.37, "RPBE": 1.0, "ωB97M-V": 0.53}, {"member": "SiH₂(g) + Cl* → SiH₂Cl*", "note": "No saddle was found. Its own record lists a doubt.", "r²SCAN+rVV10": 0.0}], "agreement": {"margin": 0.03, "all methods but CCSD(T) on a cluster and RPBE": {"on_each_member's_sign": {"agree": 1, "disagree": 0, "too_close_to_tell": 1}, "on_each_pair's_order": {"agree": 1, "disagree": 0}}, "all methods": {"on_each_member's_sign": {"agree": 1, "disagree": 0, "too_close_to_tell": 1}, "on_each_pair's_order": {"agree": 1, "disagree": 0}}, "HSE06-D3(BJ) against r²SCAN+rVV10": {"on_each_member's_sign": {"agree": 1, "disagree": 0, "too_close_to_tell": 1}, "on_each_pair's_order": {"agree": 1, "disagree": 0}, "mean_difference": 0.04, "mean_absolute_difference_as_percent_of_the_mean_size": 23.5, "mean_absolute_difference_in_changes_between_members_as_percent_of_their_mean_size": 14.3}, "rev-vdW-DF2 against r²SCAN+rVV10": {"on_each_member's_sign": {"agree": 1, "disagree": 0, "too_close_to_tell": 1}, "on_each_pair's_order": {"agree": 1, "disagree": 0}, "mean_difference": 0.04, "mean_absolute_difference_as_percent_of_the_mean_size": 23.5, "mean_absolute_difference_in_changes_between_members_as_percent_of_their_mean_size": 14.3}, "ωB97M-V against r²SCAN+rVV10": {"on_each_member's_sign": {"agree": 1, "disagree": 0, "too_close_to_tell": 1}, "on_each_pair's_order": {"agree": 1, "disagree": 0}, "mean_difference": 0.16, "mean_absolute_difference_as_percent_of_the_mean_size": 94.1, "mean_absolute_difference_in_changes_between_members_as_percent_of_their_mean_size": 42.9}, "CCSD(T) on a cluster against r²SCAN+rVV10": {"on_each_member's_sign": {"agree": 1, "disagree": 0, "too_close_to_tell": 1}, "on_each_pair's_order": {"agree": 1, "disagree": 0}, "mean_difference": 0.16, "mean_absolute_difference_as_percent_of_the_mean_size": 94.1, "mean_absolute_difference_in_changes_between_members_as_percent_of_their_mean_size": 50.0}, "RPBE against r²SCAN+rVV10": {"on_each_member's_sign": {"agree": 1, "disagree": 0, "too_close_to_tell": 1}, "on_each_pair's_order": {"agree": 1, "disagree": 0}, "mean_difference": 0.49, "mean_absolute_difference_as_percent_of_the_mean_size": 288.2, "mean_absolute_difference_in_changes_between_members_as_percent_of_their_mean_size": 142.9}}}, {"quantity": "the saddle's energy from the gas, in eV", "methods_and_checks": ["Plane-wave PAW DFT on slabs in the DFT code, with no zero-point terms. A learned potential proposed the structures, r²SCAN+rVV10 converged them, and any other method is a single point on those. This sort of step hasn't been checked against measurements. Where 17 of our saddles' energies from the gas were set against experiments, mostly for small molecules on silicon and metals, r²SCAN+rVV10 was off by 0.38 eV on average (70% of their mean size), and too low in 16. On the same structures the error was 0.30 eV (55%) in rev-vdW-DF2, 0.28 eV (51%) in RPBE. RPBE has no dispersion term, so can put a state that dispersion binds, as it does a large adsorbed molecule, far too high. The methods' agreement is therefore also counted without it. A value “on a cluster” is a hybrid's on the slab, corrected to the named method on a cluster that is cut from it, and so isn't independent of that hybrid's."], "members": [{"member": "GeH₂(g) + Cl* → GeH₂Cl*", "r²SCAN+rVV10": -0.44, "CCSD(T) on a cluster": -0.23, "HSE06-D3(BJ)": -0.46, "rev-vdW-DF2": -0.36, "RPBE": 0.32, "ωB97M-V": -0.25}, {"member": "SiCl₂(g) + Cl* → SiCl₃*", "r²SCAN+rVV10": 0.03, "CCSD(T) on a cluster": 0.25, "HSE06-D3(BJ)": -0.04, "rev-vdW-DF2": 0.11, "RPBE": 1.0, "ωB97M-V": 0.21}, {"member": "SiH₂(g) + Cl* → SiH₂Cl*", "note": "A path with no barrier was found."}], "agreement": {"margin": 0.03, "all methods but CCSD(T) on a cluster and RPBE": {"on_each_member's_sign": {"agree": 1, "disagree": 1}, "on_each_pair's_order": {"agree": 1, "disagree": 0}}, "all methods": {"on_each_member's_sign": {"agree": 0, "disagree": 2}, "on_each_pair's_order": {"agree": 1, "disagree": 0}}, "HSE06-D3(BJ) against r²SCAN+rVV10": {"on_each_member's_sign": {"agree": 1, "disagree": 0, "too_close_to_tell": 1}, "on_each_pair's_order": {"agree": 1, "disagree": 0}, "mean_difference": -0.045, "mean_absolute_difference_as_percent_of_the_mean_size": 19.1, "mean_absolute_difference_in_changes_between_members_as_percent_of_their_mean_size": 10.6}, "rev-vdW-DF2 against r²SCAN+rVV10": {"on_each_member's_sign": {"agree": 1, "disagree": 0, "too_close_to_tell": 1}, "on_each_pair's_order": {"agree": 1, "disagree": 0}, "mean_difference": 0.08, "mean_absolute_difference_as_percent_of_the_mean_size": 34.0, "mean_absolute_difference_in_changes_between_members_as_percent_of_their_mean_size": 0.0}, "ωB97M-V against r²SCAN+rVV10": {"on_each_member's_sign": {"agree": 1, "disagree": 0, "too_close_to_tell": 1}, "on_each_pair's_order": {"agree": 1, "disagree": 0}, "mean_difference": 0.185, "mean_absolute_difference_as_percent_of_the_mean_size": 78.7, "mean_absolute_difference_in_changes_between_members_as_percent_of_their_mean_size": 2.1}, "CCSD(T) on a cluster against r²SCAN+rVV10": {"on_each_member's_sign": {"agree": 1, "disagree": 0, "too_close_to_tell": 1}, "on_each_pair's_order": {"agree": 1, "disagree": 0}, "mean_difference": 0.215, "mean_absolute_difference_as_percent_of_the_mean_size": 91.5, "mean_absolute_difference_in_changes_between_members_as_percent_of_their_mean_size": 2.1}, "RPBE against r²SCAN+rVV10": {"on_each_member's_sign": {"agree": 0, "disagree": 1, "too_close_to_tell": 1}, "on_each_pair's_order": {"agree": 1, "disagree": 0}, "mean_difference": 0.865, "mean_absolute_difference_as_percent_of_the_mean_size": 368.1, "mean_absolute_difference_in_changes_between_members_as_percent_of_their_mean_size": 44.7}}}, {"quantity": "the adsorption energy, in eV", "methods_and_checks": ["Plane-wave PAW DFT on slabs in the DFT code, with no zero-point terms. A learned potential proposed the structures, r²SCAN+rVV10 converged them, and any other method is a single point on those. This sort of step hasn't been checked against measurements. Where 17 of our saddles' energies from the gas were set against experiments, mostly for small molecules on silicon and metals, r²SCAN+rVV10 was off by 0.38 eV on average (70% of their mean size), and too low in 16. On the same structures the error was 0.30 eV (55%) in rev-vdW-DF2, 0.28 eV (51%) in RPBE. RPBE has no dispersion term, so can put a state that dispersion binds, as it does a large adsorbed molecule, far too high. The methods' agreement is therefore also counted without it. A value “on a cluster” is a hybrid's on the slab, corrected to the named method on a cluster that is cut from it, and so isn't independent of that hybrid's."], "members": [{"member": "GeH₂(g) + Cl* → GeH₂Cl*", "r²SCAN+rVV10": -0.47, "CCSD(T) on a cluster": -0.35, "HSE06-D3(BJ)": -0.55, "rev-vdW-DF2": -0.41, "RPBE": 0.3, "ωB97M-V": -0.38}, {"member": "SiCl₂(g) + Cl* → SiCl₃*", "r²SCAN+rVV10": -0.28, "CCSD(T) on a cluster": -0.29, "HSE06-D3(BJ)": -0.37, "rev-vdW-DF2": -0.26, "RPBE": 0.15, "ωB97M-V": -0.31}], "agreement": {"margin": 0.03, "all methods but CCSD(T) on a cluster and RPBE": {"on_each_member's_sign": {"agree": 2, "disagree": 0}, "on_each_pair's_order": {"agree": 1, "disagree": 0}}, "all methods": {"on_each_member's_sign": {"agree": 0, "disagree": 2}, "on_each_pair's_order": {"agree": 0, "disagree": 1}}, "HSE06-D3(BJ) against r²SCAN+rVV10": {"on_each_member's_sign": {"agree": 2, "disagree": 0}, "on_each_pair's_order": {"agree": 1, "disagree": 0}, "mean_difference": -0.085, "mean_absolute_difference_as_percent_of_the_mean_size": 22.7, "mean_absolute_difference_in_changes_between_members_as_percent_of_their_mean_size": 5.3}, "rev-vdW-DF2 against r²SCAN+rVV10": {"on_each_member's_sign": {"agree": 2, "disagree": 0}, "on_each_pair's_order": {"agree": 1, "disagree": 0}, "mean_difference": 0.04, "mean_absolute_difference_as_percent_of_the_mean_size": 10.7, "mean_absolute_difference_in_changes_between_members_as_percent_of_their_mean_size": 21.1}, "ωB97M-V against r²SCAN+rVV10": {"on_each_member's_sign": {"agree": 2, "disagree": 0}, "on_each_pair's_order": {"agree": 1, "disagree": 0}, "mean_difference": 0.03, "mean_absolute_difference_as_percent_of_the_mean_size": 16.0, "mean_absolute_difference_in_changes_between_members_as_percent_of_their_mean_size": 63.2}, "CCSD(T) on a cluster against r²SCAN+rVV10": {"on_each_member's_sign": {"agree": 2, "disagree": 0}, "on_each_pair's_order": {"agree": 1, "disagree": 0}, "mean_difference": 0.055, "mean_absolute_difference_as_percent_of_the_mean_size": 17.3, "mean_absolute_difference_in_changes_between_members_as_percent_of_their_mean_size": 68.4}, "RPBE against r²SCAN+rVV10": {"on_each_member's_sign": {"agree": 0, "disagree": 2}, "on_each_pair's_order": {"agree": 0, "disagree": 1}, "mean_difference": 0.6, "mean_absolute_difference_as_percent_of_the_mean_size": 160.0, "mean_absolute_difference_in_changes_between_members_as_percent_of_their_mean_size": 178.9}}}, {"quantity": "the reaction energy, in eV", "methods_and_checks": ["Plane-wave PAW DFT on slabs in the DFT code, with no zero-point terms. A learned potential proposed the structures, r²SCAN+rVV10 converged them, and any other method is a single point on those. This sort of step hasn't been checked against measurements. Where 17 of our saddles' energies from the gas were set against experiments, mostly for small molecules on silicon and metals, r²SCAN+rVV10 was off by 0.38 eV on average (70% of their mean size), and too low in 16. On the same structures the error was 0.30 eV (55%) in rev-vdW-DF2, 0.28 eV (51%) in RPBE. RPBE has no dispersion term, so can put a state that dispersion binds, as it does a large adsorbed molecule, far too high. The methods' agreement is therefore also counted without it. A value “on a cluster” is a hybrid's on the slab, corrected to the named method on a cluster that is cut from it, and so isn't independent of that hybrid's."], "members": [{"member": "GeH₂(g) + Cl* → GeH₂Cl*", "r²SCAN+rVV10": -1.88, "CCSD(T) on a cluster": -1.79, "HSE06-D3(BJ)": -1.92, "rev-vdW-DF2": -1.59, "RPBE": -0.84, "ωB97M-V": -1.71}, {"member": "SiCl₂(g) + Cl* → SiCl₃*", "r²SCAN+rVV10": -1.67, "CCSD(T) on a cluster": -1.63, "HSE06-D3(BJ)": -1.75, "rev-vdW-DF2": -1.31, "RPBE": -0.27, "ωB97M-V": -1.5}, {"member": "SiH₂(g) + Cl* → SiH₂Cl*", "note": "Its own record lists a doubt.", "r²SCAN+rVV10": -2.9, "CCSD(T) on a cluster": -2.69, "HSE06-D3(BJ)": -2.93, "rev-vdW-DF2": -2.63, "RPBE": -2.23, "ωB97M-V": -2.62}], "agreement": {"margin": 0.03, "all methods but CCSD(T) on a cluster and RPBE": {"on_each_member's_sign": {"agree": 3, "disagree": 0}, "on_each_pair's_order": {"agree": 3, "disagree": 0}}, "all methods": {"on_each_member's_sign": {"agree": 3, "disagree": 0}, "on_each_pair's_order": {"agree": 3, "disagree": 0}}, "HSE06-D3(BJ) against r²SCAN+rVV10": {"on_each_member's_sign": {"agree": 3, "disagree": 0}, "on_each_pair's_order": {"agree": 3, "disagree": 0}, "mean_difference": -0.05, "mean_absolute_difference_as_percent_of_the_mean_size": 2.3, "mean_absolute_difference_in_changes_between_members_as_percent_of_their_mean_size": 4.1}, "rev-vdW-DF2 against r²SCAN+rVV10": {"on_each_member's_sign": {"agree": 3, "disagree": 0}, "on_each_pair's_order": {"agree": 3, "disagree": 0}, "mean_difference": 0.307, "mean_absolute_difference_as_percent_of_the_mean_size": 14.3, "mean_absolute_difference_in_changes_between_members_as_percent_of_their_mean_size": 7.3}, "ωB97M-V against r²SCAN+rVV10": {"on_each_member's_sign": {"agree": 3, "disagree": 0}, "on_each_pair's_order": {"agree": 3, "disagree": 0}, "mean_difference": 0.207, "mean_absolute_difference_as_percent_of_the_mean_size": 9.6, "mean_absolute_difference_in_changes_between_members_as_percent_of_their_mean_size": 8.9}, "CCSD(T) on a cluster against r²SCAN+rVV10": {"on_each_member's_sign": {"agree": 3, "disagree": 0}, "on_each_pair's_order": {"agree": 3, "disagree": 0}, "mean_difference": 0.113, "mean_absolute_difference_as_percent_of_the_mean_size": 5.3, "mean_absolute_difference_in_changes_between_members_as_percent_of_their_mean_size": 13.8}, "RPBE against r²SCAN+rVV10": {"on_each_member's_sign": {"agree": 3, "disagree": 0}, "on_each_pair's_order": {"agree": 3, "disagree": 0}, "mean_difference": 1.04, "mean_absolute_difference_as_percent_of_the_mean_size": 48.2, "mean_absolute_difference_in_changes_between_members_as_percent_of_their_mean_size": 59.3}}}]}